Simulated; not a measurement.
{"formula": "Sc2S3", "space_group": "Pnma", "property": "orbital make-up of the electronic states", "method": {"name": "r²SCAN, with Löwdin's projections of the states", "program": "our DFT code", "known_error": "In our tests on 61 crystals, our DFT code and VASP agreed within 0.05 eV on a centre and 1 point on a share nine times in ten, but another choice of orbitals often changes a share by 10 to 60% of itself, and typically moves a centre by 0.1 eV, or by 0.3 for an early metal's d and 0.7 for a metal's p."}, "notes": ["Our DFT code projects the states on free atoms' orbitals, made orthogonal by Löwdin's method, and our own script averages over energy, so counts and shares are approximate.", "A shell's centre is the mean energy of the middle 80% of its filled states, over all its element's atoms, and its marks are the means around their 10% and 90% points. Its count includes its share of the bonds, so a formally empty shell has one too.", "Energies are from the valence-band top, and states are counted down to −17 eV. A shell may have gaps between its marks, so its centre is a mean and needn't be a level. Weight in a distant band can pull a mark far out, and the centre too.", "The shares of the highest filled and the lowest empty state are means over any states that are degenerate with them. Those within 0.3 eV can differ, since a flatter band nearby can outweigh that state.", "The rest of the states lies in shells that aren't named, such as most elements' outer s, or in no orbital, as between the atoms. Most metals' empty p shells aren't projected on, so their neighbours' counts and shares take in part of that weight.", "The d shell of Sc is wide enough to take in part of the neighbours' states, so its weight in the filled states can be too high.", "The remaining notes are on the crystal's structure and ground state.", "The gap in r²SCAN is typically 20 to 30% too narrow, by our tests."], "caution": "The crystal's structure or ground state is in some doubt; see the notes after the results.", "structure": {"cell": {"a": 6.731, "b": 9.556, "c": 6.188}, "sites": [["Sc", "4a", 0, 0, 0], ["Sc", "4c", 0.102, 0.25, 0.4535], ["S", "4c", 0.4383, 0.25, 0.6613], ["S", "8d", 0.182, 0.5839, 0.6751]], "relaxed_in": "r²SCAN", "starting_structure": "a calculated one from the Materials Project"}, "values": {"filled_shells": {"Sc 3d": {"electrons_per_atom": 1.6, "centre_eV": null, "lower_mark_eV": null, "upper_mark_eV": -1.1}, "S 3p": {"electrons_per_atom": 4.8, "centre_eV": -2.4, "lower_mark_eV": -4.1, "upper_mark_eV": -0.8}}, "shares_within_0.3_eV_of_the_valence_band_top_percent": {"S 3p": 90, "Sc 3d": 9, "the rest": 2}, "shares_within_0.3_eV_of_the_conduction_band_bottom_percent": {"Sc 3d": 88, "S 3p": 5, "the rest": 7}, "shares_of_the_highest_filled_state_percent": {"S 3p": 90, "Sc 3d": 9, "the rest": 1}, "shares_of_the_lowest_empty_state_percent": {"Sc 3d": 89, "S 3p": 4, "the rest": 7}}, "ground_state": {"method": "r²SCAN", "program": "our DFT code", "energy_above_hull_meV_per_atom": 93, "magnetic_order": "none"}, "notes_on_the_results": {"notes": ["Part of Sc 3d lies far down, among the s bands, which pull its lower mark down to −9.3 eV, and can pull its centre too, which comes out at −2.89 eV, so neither is given as a value.", "The remaining notes are on the crystal's structure and ground state.", "The crystal lies 93 meV per atom above another structure of this formula, one from the Materials Project in space group Fddd."]}, "run_times": {"this_property": ["Our DFT code, r²SCAN single point with density of states (20 atoms, 48 k-points, 486-point k-mesh for the density of states): 31 s on 16 vCPUs (Intel Xeon)."]}}